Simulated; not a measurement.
{"formula": "LaYZnIn", "space_group": "F-43m", "property": "plasma frequency and Fermi velocity", "method": {"name": "r²SCAN", "program": "The DFT code and BoltzTraP2 26.3.1", "known_error": "In our tests on 28 metals, its plasma frequencies missed the measured ones by 13% in the median and were mostly too high, most of all in the magnets Fe and FeSn, at 1.7 and 2.6 times the measured."}, "notes": ["BoltzTraP2 interpolated the bands from 2925 irreducible k-points. The sums over the Fermi surface are at 300 K, without spin–orbit coupling. The plasma frequency is Drude's, unscreened. All electrons are taken to have one mean free path λ, which isn't calculated. Correlations that make electrons heavier are left out."], "values": {"plasma_frequency_eV": 3.22, "rms_fermi_velocity_1e5_m_per_s": 3.67, "resistivity_times_mean_free_path_1e-16_ohm_m2": 19.8}, "structure": {"cell": {"a": 7.562}, "sites": [["La", "4a", 0, 0, 0], ["Y", "4b", 0.5, 0.5, 0.5], ["Zn", "4c", 0.25, 0.25, 0.25], ["In", "4d", 0.75, 0.75, 0.75]], "relaxed_in": "r²SCAN", "starting_structure": "a calculated one from the Alexandria database"}, "ground_state": {"method": "r²SCAN", "program": "dft", "energy_above_hull_meV_per_atom": 57, "magnetic_order": "none"}, "notes_on_the_results": {"notes": ["On their own k-mesh, these sums have 0.80 states per eV and atom at the Fermi level."]}, "run_times": {"this_property": ["r²SCAN single point with band energies, 9 runs (4 atoms, 432 k-points): from 9 s (bands at 35 k-points) to 48 s (bands at 320 k-points) on 4 vCPUs (Intel Xeon), summing to 5.0 min.", "r²SCAN single point with band energies, 2 runs (4 atoms, 432 k-points): 22 s (bands at 1,059 k-points) and 47 s (bands at 2,925 k-points) on 16 vCPUs (Intel Xeon).", "BoltzTraP2, band interpolation and Boltzmann transport, 6 runs (4 atoms, 3 bands): from 7 s (35 irreducible k-points) to 2.1 min (2,925 irreducible k-points) on 4 vCPUs (Intel Xeon), summing to 3.2 min.", "Together these used 51 vCPU-minutes."]}}